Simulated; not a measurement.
{"formula": "YRhSn", "space_group": "P-62m", "property": "relaxed structure and formation energy", "method": {"name": "r²SCAN", "program": "dft", "known_error": "On alloys and other crystals with few anions or none in our tests, it missed measured formation enthalpies by 0.05 eV per atom and volumes by 1.5% on average."}, "notes": ["A learned potential took the relaxation's first steps, and DFT finished it. No distortion of lower symmetry was looked for, except any that an order of spins or orbitals brings, so the crystal may be unstable against one.", "The values with spin–orbit coupling rest on a further run, with no atom moved. All the others leave it out.", "The hull is built from a list of measured and predicted phases of these elements, in the same method. Most of those were relaxed by a learned potential and then loosely by DFT, which in a few left the potential's cell as it was.", "In our tests the cohesive energies of 22 transition metals missed by 0.4 eV per atom on average, and a compound carries its elements' errors in proportion.", "The states at the Fermi level are averaged over about 0.1 eV.", "A label such as Rh1 counts that element's sites, in the structure's order.", "The formation energy is relative to hcp Y (ferromagnetic in r²SCAN, unlike the real metal; the moments lower it by about 40 meV per atom), fcc Rh and grey Sn.", "r²SCAN puts grey tin, the reference for Sn, about 0.1 eV per atom too far below white tin, the metal (against the real difference in Mehl et al., arXiv:2010.07168). So a metal's formation energy can be about 0.1 eV too high for each Sn atom, as our fit to measured intermetallics also finds, with a wide scatter. That changes its energy above the hull only where elemental Sn is a competing phase."], "caution": "Some of these results are doubtful; see the notes after them.", "values": {"formation_energy_eV_per_atom": -0.952, "energy_above_hull_meV_per_atom": 0, "cohesive_energy_eV_per_atom": 5.23, "band_gap_eV": 0.0, "states_at_fermi_level_per_eV_per_atom": 0.59, "unenhanced_sommerfeld_coefficient_mJ_per_K2_per_mol_of_atoms": 1.39, "density_g_per_cm3": 8.21, "volume_Å3_per_atom": 20.94, "magnetic_order": "none", "formation_energy_with_spin_orbit_eV_per_atom": -0.95, "band_gap_with_spin_orbit_eV": 0.0, "states_at_fermi_level_with_spin_orbit_per_eV_per_atom": 0.58, "dimensions_of_bonding": 3, "is_polar": false, "nearest_neighbours_Å": {"Rh–Sn": 2.75, "Y–Rh": 2.98}, "neighbours": {"Y": "5 Rh (4 at 2.98 and 1 at 3.06 Å) and 6 Sn (2 at 3.16 and 4 at 3.30 Å)", "Rh1": "6 Sn at 2.75 Å and 3 Y at 3.06 Å", "Rh2": "3 Sn at 2.83 Å and 6 Y at 2.98 Å", "Sn": "4 Rh (2 at 2.75 and 2 at 2.83 Å) and 6 Y (2 at 3.16 and 4 at 3.30 Å)"}, "shortest_distances_of_other_pairs_Å": {"Sn–Sn": 3.43, "Y–Y": 3.81, "Rh–Rh": 3.81}, "lowest_mixture_of_other_formulas": [{"formula": "Y3Rh2Sn3", "space_group": "Cmcm", "share_of_atoms": 0.471, "formation_energy_eV_per_atom": -0.922, "structure_is_by_analogy": true}, {"formula": "Y4Rh7Sn6", "space_group": "Im-3m", "share_of_atoms": 0.333, "formation_energy_eV_per_atom": -0.865, "structure_is_by_analogy": true}, {"formula": "Y2Rh2Sn", "space_group": "C2/c", "share_of_atoms": 0.196, "formation_energy_eV_per_atom": -0.909, "structure_is_from": "Alexandria"}], "energy_above_that_mixture_meV_per_atom": -52}, "structure": {"cell": {"a": 7.555, "c": 3.813}, "sites": [["Y", "3f", 0.4054, 0, 0], ["Rh", "1a", 0, 0, 0], ["Rh", "2d", "1/3", "2/3", 0.5], ["Sn", "3g", 0.7382, 0, 0.5]], "relaxed_in": "r²SCAN", "before_relaxation": {"source": "a calculated one from the Materials Project", "space_group": "P-62m", "cell": {"a": 7.588, "c": 3.787}, "sites": [["Y", "3f", 0.4057, 0, 0], ["Rh", "1a", 0, 0, 0], ["Rh", "2d", "1/3", "2/3", 0.5], ["Sn", "3g", 0.7372, 0, 0.5]]}}, "measured": ["The measured isomer shift of its Sn atoms is 1.75 mm/s, against CaSnO₃, at 78 K, by ¹¹⁹Sn Mössbauer spectroscopy (Höting et al., Dalton Transactions, 2014).", "The measured quadrupole splitting of its Sn atoms is 0.68 mm/s, at 78 K, by ¹¹⁹Sn Mössbauer spectroscopy (Höting et al., Dalton Transactions, 2014)."], "notes_on_the_results": {"notes": ["Another structure of this formula, one built by analogy with a form of YIrSn, in space group Pnma, lies 4 meV per atom above the crystal, which counts as a tie, and has nearly the same volume.", "The relaxed crystal is itself among the listed phases, one from the Materials Project, and the Materials Project or the COD lists a sample in its space group.", "No lower state came from starting with parallel or opposed spins."]}, "run_times": {"relaxation_and_ground_state": ["r²SCAN single point, 10 runs (9 atoms): from 6 s (250 k-points, light settings) to 36 s (225 k-points, spin-polarised, light settings) on 4 vCPUs (AMD EPYC), summing to 3.7 min.", "r²SCAN single point, 3 runs (18 atoms, spin-polarised, light settings): from 18 s (5×5×5 k-mesh) to 38 s (162 k-points) on 16 vCPUs (AMD EPYC), summing to 80 s.", "r²SCAN relaxation (9 atoms, 250 k-points, 5 steps): 36 s on 4 vCPUs (AMD EPYC).", "r²SCAN single point with band energies (9 atoms, 270 k-points, bands at 128 k-points): 11 s on 16 vCPUs (AMD EPYC).", "r²SCAN single point with density of states (9 atoms, 128 k-points, 1,024-point k-mesh for the density of states): 20 s on 4 vCPUs (AMD EPYC).", "r²SCAN+SOC single point with density of states (9 atoms, 128 k-points, 1,024-point k-mesh for the density of states): 73 s on 16 vCPUs (Intel Xeon).", "Together these used 62 vCPU-minutes."]}}